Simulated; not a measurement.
{"formula": "LaZnAsO", "space_group": "P4/nmm", "property": "point defect", "of": {"defect": "La on Zn's site"}, "method": {"name": "r²SCAN supercell at one k-point, searched from several starting structures in PBEsol, corrected for its size, and set against HSE06's band edges", "program": "VASP 6.6.1, with our DFT code for the band edges and the permittivity, and pydefect 0.10.1 for the correction", "known_error": "This sort of defect wasn't checked systematically, but donors' levels deeper than 0.1 eV were 0.4 eV from measured ones on average, and anion vacancies' 0.6 eV; formation energies were 0.5 eV off for Schottky and Frenkel pairs, nearly all in halides, and a like calculation of neutral oxygen vacancies was 0.8 eV off."}, "notes": ["Charges from +1 to −1 were calculated, in a supercell of 64 atoms whose images lie 11.6 Å apart. There, at one mean-value k-point, away from Γ, VASP relaxed nine defect structures with PBEsol, and then, with r²SCAN, the best at each charge that the defect held. A relaxation stops, often at its first step in the second functional, once it is predicted to gain under 4 meV more in the first or 8 meV in the second, and that gain is counted. One that runs out of steps may have up to 50 meV left. The size correction (after Kumagai and Oba) uses a static permittivity of 20 to 26 by axis.", "O₂ is taken as no richer than at 1000 K and 1 bar, and all else is at 0 K.", "Only the nearest neighbours are listed, so longer bonds may be left out."], "caution": "Some of these results are doubtful; see the notes after them.", "values": {"host_band_gap_eV": 1.31, "stable_charges": [1, 0], "transition_levels": [{"charges": "+1/0", "above_valence_band_eV": 1.3, "below_conduction_band_eV": 0.01, "kind": "shallow donor"}], "formation_energy_with_fermi_level_at_valence_band_top_eV": {"+1": 1.94, "0": 3.24}, "formation_energy_with_fermi_level_in_mid_gap_eV": 2.6, "growth_for_these_energies": {"favours_the_defect": "most", "chemical_potentials_from_elements_at_0_K_eV": {"La": -2.34, "Zn": -0.09}, "in_equilibrium_with": ["solid La₂O₃ from the Materials Project", "solid LaAs from the Materials Project", "solid LaZn₁₃ from the Materials Project"]}, "opposite_growth": {"chemical_potentials_from_elements_at_0_K_eV": {"La": -4.84, "Zn": -0.22}, "in_equilibrium_with": ["solid Zn₃As₂ from the Materials Project", "solid ZnAs₂ from the Materials Project", "solid ZnO from the Materials Project"], "adds_to_formation_energy_eV": 2.38}}, "structure": {"origin_choice": 2, "cell": {"a": 4.09, "c": 9.109}, "sites": [["La", "2c", 0.25, 0.25, 0.3662], ["Zn", "2a", 0.75, 0.25, 0], ["As", "2c", 0.25, 0.25, 0.8314], ["O", "2b", 0.75, 0.25, 0.5]], "relaxed_in": "r²SCAN", "starting_structure": "a calculated one from the Materials Project"}, "ground_state": {"method": "r²SCAN", "program": "our DFT code", "energy_above_hull_meV_per_atom": 0, "magnetic_order": "none"}, "notes_on_the_results": {"notes": ["Aligned by the mean electrostatic potential, HSE06's valence-band top lies 0.22 eV below r²SCAN's, and its conduction-band bottom 0.21 eV above r²SCAN's, whose gap is 0.88 eV with the supercell's settings. Unless it is said below, a deep level stays put while those edges move, so its depth changes by that edge's shift.", "The level (+1/0) is shallow: no deeper state of its electron was found by a search that began in PBEsol, and a hydrogen-like model with a calculated band mass of 0.25 free-electron masses binds it by under 0.01 eV.", "At a charge of +1, it has 4 As at 2.77 Å and 4 Zn at 3.09 Å, where Zn had 4 As at 2.56 Å and 4 Zn at 2.89 Å.", "Where La has a partly filled d or f shell, its levels are less sure, since r²SCAN misplaces such a shell. At a charge of −1 the extra electrons spread widely from each of the search's usual starting structures that settled in PBEsol, whose conduction band lies too low. So three distorted starting structures were relaxed again at a k-point where that band lies 0.68 eV higher. None gave a settled structure with those electrons localised in the gap. A DX centre isn't ruled out.", "With the Fermi level at the valence-band top, the formation energy is 5.07 eV at a charge of −1. By these runs that charge is never stable, and in a larger cell the defect may not keep it.", "The remaining notes are on the crystal's structure and ground state.", "At its size, the gap in r²SCAN is typically 20 to 40% too narrow, by our tests, and can be under half the real one."]}, "run_times": {"this_property": ["Our DFT code, r²SCAN single point (8 atoms, 64 k-points): 7 s on 4 vCPUs (AMD EPYC).", "Our DFT code, HSE06 single point with band energies (8 atoms, 147 k-points, bands at 3 k-points): 74 s on 16 vCPUs (AMD EPYC).", "Our DFT code, r²SCAN single point with band energies (8 atoms, 128 k-points, bands at 4 k-points): 8 s on 4 vCPUs (AMD EPYC).", "Our DFT code, r²SCAN DFPT Γ-point phonons, permittivity and Born charges with their ground state (8 atoms, 144 k-points, 1,152-point k-mesh for the density and further k-points of its own for the field's response): 57 s on 16 vCPUs (AMD EPYC).", "pydefect, finite-size charge corrections, 10 runs: 2 to 3 s each on 4 vCPUs (AMD EPYC), summing to 23 s.", "Its runs, timed or not, include those on the perfect crystal, and any on an element, but not those behind its hull of competing phases."]}}